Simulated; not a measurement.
{"formula": "La3Sc2Se7", "space_group": "C2/m", "property": "Bader charges", "method": {"name": "r²SCAN+rVV10, with Bader's analysis of the density", "program": "our DFT code", "known_error": "In our tests on over 100 crystals, our DFT code's and VASP's mean charges of an element differed by 0.01 e in the median, and by about 0.3 e at most, in perchlorates, where our DFT code's match a calculation with all the electrons."}, "notes": ["Sites are numbered by element in the order of the structure's list, and are given only where an element's atoms differ by 0.05 e or more.", "A Bader charge is not an oxidation state: in a salt it's usually smaller, and in an alloy it also counts how the atoms share the space.", "Our own script averages the atoms' charges, and gives any maximum of the density on a bond between two like atoms of a non-metal or metalloid to those atoms.", "Electrons between the atoms, as in an electride, count as an atom's unless the density has a maximum there."], "structure": {"cell": {"a": 13.148, "b": 4.06, "c": 12.274, "beta": 106.1}, "sites": [["La", "2a", 0, 0, 0], ["La", "4i", 0.3084, 0, 0.216], ["Sc", "4i", 0.1122, 0, 0.4344], ["Se", "2d", 0, 0.5, 0.5], ["Se", "4i", 0.0222, 0, 0.7687], ["Se", "4i", 0.2687, 0, 0.6307], ["Se", "4i", 0.332, 0, 0.9407]], "relaxed_in": "r²SCAN+rVV10", "starting_structure": "a calculated one, made by putting other elements into a structure from the Materials Project or the Crystallography Open Database and relaxing it with the learned potential PET-OMat"}, "values": {"mean_charges_e": {"La": 1.79, "Sc": 1.76, "Se": -1.27}, "charges_of_unlike_sites_e": {"La1": 1.75, "La2": 1.82, "Se1": -1.37, "Se2": -1.23, "Se3": -1.3, "Se4": -1.24}, "mean_basin_volumes_Å3": {"La": 21.8, "Sc": 11.3, "Se": 32.4}}, "ground_state": {"method": "r²SCAN+rVV10", "program": "our DFT code", "energy_above_hull_meV_per_atom": 37, "magnetic_order": "none"}, "run_times": {"this_property": ["Our DFT code, r²SCAN+rVV10 single point with Bader charges (12 atoms, 288 k-points): 24 s on 16 vCPUs (AMD EPYC)."]}}